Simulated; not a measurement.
{"formula": "Cs3Er3US8", "space_group": "R-3m", "property": "electric field gradients and quadrupole couplings", "method": {"name": "r²SCAN+rVV10", "program": "our DFT code", "known_error": "In our tests on 74 crystals, none a known magnet or with a U, 83 quadrupole couplings lay typically 10% from the measured ones, but small ones can be far off, and in four salts with nearly degenerate d orbitals Fe's Mössbauer splittings were mostly 1.6 to 3 times too large."}, "notes": ["The gradients are for atoms at rest. Vzz is the tensor's principal value of largest size. A coupling is the size of eQVzz/h, for the isotope's tabulated quadrupole moment Q (Stone, IAEA, INDC(NDS)-0833, 2021). A site's number counts its element's sites in the structure's order.", "Spin–orbit coupling is left out, which can move the gradients at and beside U. In our tests it moved some heavy elements' by next to nothing, and Bi's in Bi₂Se₃ by over half.", "The gradients are those of the magnetic state, whose order, uneven filling of the orbitals or slight distortion can give a site a gradient or an asymmetry that the structure's symmetry forbids. Where it makes a site's atoms differ, the largest is given. An NQR line leaves out the hyperfine field of that order, which would split it.", "Any hyperfine field from the 4f moments of Er is left out.", "The remaining notes are on the crystal's structure and ground state.", "Er is calculated as trivalent, with its 4f electrons held in the core, so their moment and levels are left out. Its PAW file is pslibrary's, regenerated with an added f projector that was set by agreement with VASP.", "A partly filled 5f shell has several states in r²SCAN, and a calculation can end in one that is up to 0.1 eV per atom above the lowest, with another gap and another ranking of the magnetic orders.", "The ground state's moments on uranium are the spins alone, without the orbital moments that spin–orbit coupling brings. The real moments on uranium, and their order, may be quite different, or they may vanish.", "r²SCAN puts the filled 5f levels of uranium too high and the empty ones too low, so the real gap may be much wider than r²SCAN's.", "r²SCAN+rVV10 can choose the wrong magnetic order, or give one to a crystal that really has none."], "caution": "The crystal's structure or ground state is in some doubt; see the notes after the results.", "structure": {"cell": {"a": 7.972, "c": 24.387}, "sites": [["Cs", "9d", 0.5, 0, 0.5], ["Er", "9e", 0.5, 0, 0], ["U", "3a", 0, 0, 0], ["S", "6c", 0, 0, 0.2739], ["S", "18h", 0.1664, 0.8336, 0.0599]], "relaxed_in": "r²SCAN+rVV10", "starting_structure": "a calculated one from the Alexandria database"}, "values": {"sites": {"Cs": {"Vzz_1e21_V_per_m2": -15.6, "asymmetry": 0.51, "isotope": "133Cs", "quadrupole_coupling_size_MHz": 1.29, "highest_NQR_line_MHz": 0.27}, "Er": {"Vzz_1e21_V_per_m2": null}, "U": {"Vzz_1e21_V_per_m2": null}, "S1": {"Vzz_1e21_V_per_m2": 0.043, "asymmetry": 0.06, "Vzz_axis": "along c", "isotope": "33S", "quadrupole_coupling_size_MHz": 0.072, "highest_NQR_line_MHz": 0.036}, "S2": {"Vzz_1e21_V_per_m2": -0.8, "asymmetry": 0.48, "isotope": "33S", "quadrupole_coupling_size_MHz": 1.34, "highest_NQR_line_MHz": 0.696}}}, "ground_state": {"method": "r²SCAN+rVV10", "program": "our DFT code", "energy_above_hull_meV_per_atom": 0, "magnetic_order_without_4f_moments": "antiferromagnetic"}, "notes_on_the_results": {"notes": ["In 10²¹ V/m², Vzz comes out as +5.01 (asymmetry 0.27) at Er. That isn't given as a value, since the 4f electrons are frozen as a round shell, which leaves out their own gradient.", "In 10²¹ V/m², Vzz comes out as +23.6 (asymmetry 0.02) at U. That isn't given as a value, since the f shell may be partly filled, and this calculation can't be relied on for which of its orbitals are filled.", "By Löwdin's projections, S1's p orbital along the axis of Vzz holds 1.58 electrons, and the two across it 1.60 each on average; S2's p orbital along the axis of Vzz holds 1.57 electrons, and the two across it 1.57 each on average. These counts move charge from anions to cations, so they compare only between sites with like neighbours, and to about 0.03 electron. In our tests an imbalance of under 0.2 electron followed the gradient poorly.", "The remaining notes are on the crystal's structure and ground state.", "A further run in VASP shows that spin–orbit coupling may open, close or invert a gap in the ground state."]}, "run_times": {"this_property": ["Our DFT code, r²SCAN+rVV10 single point with electric field gradients (30 atoms, 48 k-points, spin-polarised): 93 s on 16 vCPUs (Intel Xeon).", "Our DFT code, r²SCAN+rVV10 single point (30 atoms, 48 k-points, spin-polarised): 1.9 min on 16 vCPUs (Intel Xeon).", "Together these used 54 vCPU-minutes."]}}